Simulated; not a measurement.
{"series": "Capture at the (+1/0) level of Ga_Zn in wurtzite ZnO, alone and with a neighbouring defect", "what_changes": "the neighbour", "about": "These values are gathered from the members' own records, and the series may have further members that aren't given here. A pair of members is compared in the methods that have both. The methods disagree on it if two put it in opposite orders, each by more than any stated margin, and it's otherwise too close to tell if one is within that margin. Signs are counted likewise. A percentage is null where the mean size is within the margin. Agreement between methods doesn't show that they're right.", "quantities": [{"quantity": "the level above the valence band, in eV", "methods_and_checks": ["DFT, in supercells of 120 to 224 sites, with the screened hybrid HSE06, r²SCAN with 1/ε∞ of exact exchange (DD-r²SCAN), the middle-range hybrid HISS and plain r²SCAN. Each has its own band edges and its own curves, along the line between the two charges' minima. A small v is a vacancy. HSE06's levels passed their lab check, missing 55 measured ones, mostly in Si, Ge and GaN, by 0.13 eV on average (10% of the gap), while HISS's and r²SCAN's failed it. HSE06's differences within a host missed by 0.14 eV, nearly their own mean size, its only three in oxides were about 0.4 eV too shallow, and no gate oxide or silicon nitride was checked."], "members": [{"member": "Ga_Zn–v_Zn", "note": "Its own record has further notes. It's outside the gap in r²SCAN.", "DD-r²SCAN": 0.96, "HISS": 0.97, "r²SCAN": -0.12}, {"member": "Ga_Zn–N_O", "note": "It's outside the gap in r²SCAN.", "HSE06": 0.57, "DD-r²SCAN": 1.1, "HISS": 1.12, "r²SCAN": -0.08}, {"member": "Cu_Zn–Ga_Zn", "note": "Its own record has further notes.", "HSE06": 2.34, "DD-r²SCAN": 2.94, "HISS": 2.81, "r²SCAN": 1.23}, {"member": "Ag_Zn–Ga_Zn", "note": "Its own record has further notes.", "HSE06": 0.78, "DD-r²SCAN": 1.14, "HISS": 1.11, "r²SCAN": 0.14}]}, {"quantity": "the mean of the two charges' relaxation energies, in eV", "methods_and_checks": ["DFT, in supercells of 120 to 224 sites, with the screened hybrid HSE06, r²SCAN with 1/ε∞ of exact exchange (DD-r²SCAN), the middle-range hybrid HISS and plain r²SCAN. Each has its own band edges and its own curves, along the line between the two charges' minima. A small v is a vacancy. These missed their lab check: 20 in HSE06, mostly in GaN, were too large by 0.17 eV on average (53% of their mean), as an offset and not a factor, though changes within a host were good to 28%."], "members": [{"member": "Ga_Zn–v_Zn", "note": "Its own record has further notes.", "HSE06": 0.66, "DD-r²SCAN": 0.87, "r²SCAN": 0.24}, {"member": "Ga_Zn–N_O", "note": "r²SCAN's rests on an extended curve.", "HSE06": 0.74, "DD-r²SCAN": 0.86, "HISS": 0.99, "r²SCAN": 0.39}, {"member": "Cu_Zn–Ga_Zn", "note": "Its own record has further notes.", "HSE06": 0.87, "DD-r²SCAN": 0.91, "HISS": 0.98, "r²SCAN": 0.62}, {"member": "Ag_Zn–Ga_Zn", "note": "Its own record has further notes. r²SCAN's rests on an extended curve.", "HSE06": 0.81, "DD-r²SCAN": 0.85, "HISS": 0.97, "r²SCAN": 0.64}]}, {"quantity": "the classical barrier to capturing an electron, in eV, where the level is in the gap and the curves give one under 2.5", "methods_and_checks": ["DFT, in supercells of 120 to 224 sites, with the screened hybrid HSE06, r²SCAN with 1/ε∞ of exact exchange (DD-r²SCAN), the middle-range hybrid HISS and plain r²SCAN. Each has its own band edges and its own curves, along the line between the two charges' minima. A small v is a vacancy. These missed their lab check: half of 16 in HSE06 were 0.12 to 2.3 eV where the measured activation energy is under 0.09, so a high one doesn't show that the real capture is slow."], "members": [{"member": "Ga_Zn–v_Zn", "note": "Its own record has further notes. HSE06's is 0.5 to 1.0, by where the extension begins. DD-r²SCAN's and HISS's rest on an extended curve. In HSE06 the range of the electron's barrier includes an extension from a point at which two orbitals seem to mix, which tends to be too high."}, {"member": "Ga_Zn–N_O"}, {"member": "Cu_Zn–Ga_Zn", "note": "Its own record has further notes. r²SCAN's rests on an extended curve.", "HSE06": 0.13, "DD-r²SCAN": 0.07, "HISS": 0.02}, {"member": "Ag_Zn–Ga_Zn", "note": "Its own record has further notes.", "r²SCAN": 0.09}]}, {"quantity": "the classical barrier to capturing a hole, in eV, where the level is in the gap and the curves give one under 2.5", "methods_and_checks": ["DFT, in supercells of 120 to 224 sites, with the screened hybrid HSE06, r²SCAN with 1/ε∞ of exact exchange (DD-r²SCAN), the middle-range hybrid HISS and plain r²SCAN. Each has its own band edges and its own curves, along the line between the two charges' minima. A small v is a vacancy. These missed their lab check: half of 16 in HSE06 were 0.12 to 2.3 eV where the measured activation energy is under 0.09, so a high one doesn't show that the real capture is slow."], "members": [{"member": "Ga_Zn–v_Zn", "note": "Its own record has further notes. DD-r²SCAN's and HISS's rest on an extended curve.", "HSE06": 0.01, "DD-r²SCAN": 0.01, "HISS": 0.0}, {"member": "Ga_Zn–N_O", "note": "DD-r²SCAN's and HISS's rest on an extended curve.", "HSE06": 0.0, "DD-r²SCAN": 0.05, "HISS": 0.03}, {"member": "Cu_Zn–Ga_Zn", "note": "Its own record has further notes. HSE06's and HISS's rest on an extended curve.", "DD-r²SCAN": 1.07, "r²SCAN": 0.11}, {"member": "Ag_Zn–Ga_Zn", "note": "Its own record has further notes. HSE06's, DD-r²SCAN's, HISS's and r²SCAN's rest on an extended curve.", "HSE06": 0.0, "DD-r²SCAN": 0.04, "HISS": 0.01}]}]}